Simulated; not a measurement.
{"formula": "Ba3IrO6", "space_group": "C2/m", "property": "shifts of the vibrations at Γ with pressure", "method": {"name": "harmonic modes at Γ, from force constants by displacements in r²SCAN, in cells with 2% less and more volume, with the shape and atoms relaxed, in the same magnetic order", "program": "The DFT code, with our own scripts for the modes and their slopes", "known_error": "We haven't tested a magnet's slopes against measurement, but in 14 insulators without moments, half of 62 measured slopes, all under 10 cm⁻¹ per GPa, were met within 0.4."}, "notes": ["A Grüneisen parameter is −d ln ν/d ln V, and a slope is that times the frequency over the bulk modulus, both at zero pressure and 0 K.", "In our tests, two codes' Grüneisen parameters differed by up to 0.15 for lines above 170 cm⁻¹, and mostly by up to 0.4 for those from 90 to 150, and none under 90 was compared. For a line near 90 cm⁻¹ that pressure softens fast, they were −5.9 and −4.4.", "Polar modes are taken at their transverse frequencies.", "The cell's angles change too, so the axes' changes needn't add up to the volume's.", "Wavevectors q are in the reciprocal axes of the conventional cell.", "The values leave out spin–orbit coupling.", "The remaining notes are on the crystal's structure and ground state.", "With spin–orbit coupling a gap in r²SCAN is usually too narrow, so it needn't be nearer the real one than the gap without.", "The magnetic orders were compared without spin–orbit coupling, which is strong on Ir, and can change which is lowest.", "r²SCAN can choose the wrong magnetic order, or give one to a crystal that really has none."], "caution": "Some of these results are doubtful; see the notes after them.", "structure": {"cell": {"a": 10.491, "b": 6.075, "c": 6.324, "beta": 123.44}, "sites": [["Ba", "2a", 0, 0, 0], ["Ba", "4i", 0.2413, 0, 0.7271], ["Ir", "2d", 0, 0.5, 0.5], ["O", "4i", 0.2924, 0, 0.2045], ["O", "8j", 0.0539, 0.2756, 0.3451]], "relaxed_in": "r²SCAN", "starting_structure": "a calculated one from the Open Quantum Materials Database"}, "values": {"highest_mode_slope_cm-1_per_GPa": 6.9, "highest_mode_gruneisen_parameter": 0.93, "least_gruneisen_parameter_of_modes_from_50_cm-1": 0.15, "modes": [{"frequency_cm-1": 72, "symmetry": "Bg", "allowed_in": "Raman", "gruneisen_parameter": 3.1, "slope_cm-1_per_GPa": 2.3, "kinetic_energy_and_motion": "Ba 68%, O 32%"}, {"frequency_cm-1": 91, "symmetry": "Bg", "allowed_in": "Raman", "gruneisen_parameter": 1.6, "slope_cm-1_per_GPa": 1.4, "kinetic_energy_and_motion": "O 94%; turns IrO₆ groups"}, {"frequency_cm-1": 92, "symmetry": "Au", "allowed_in": "infrared", "gruneisen_parameter": 3.3, "slope_cm-1_per_GPa": 3.1, "kinetic_energy_and_motion": "Ba 67%, Ir 18%"}, {"frequency_cm-1": 96, "symmetry": "Ag", "allowed_in": "Raman", "gruneisen_parameter": 2.0, "slope_cm-1_per_GPa": 1.9, "kinetic_energy_and_motion": "Ba 100%"}, {"frequency_cm-1": 102, "symmetry": "Bu", "allowed_in": "infrared", "gruneisen_parameter": 2.3, "slope_cm-1_per_GPa": 2.4, "kinetic_energy_and_motion": "Ba 71%, Ir 19%"}, {"frequency_cm-1": 108, "symmetry": "Ag", "allowed_in": "Raman", "gruneisen_parameter": 2.3, "slope_cm-1_per_GPa": 2.5, "kinetic_energy_and_motion": "Ba 100%"}, {"frequency_cm-1": 111, "symmetry": "Bu", "allowed_in": "infrared", "gruneisen_parameter": 2.5, "slope_cm-1_per_GPa": 2.8, "kinetic_energy_and_motion": "Ba 72%, Ir 22%"}, {"frequency_cm-1": 125, "symmetry": "Bu", "allowed_in": "infrared", "gruneisen_parameter": 2.2, "slope_cm-1_per_GPa": 2.8, "kinetic_energy_and_motion": "Ba 69%, Ir 15%, O 15%"}, {"frequency_cm-1": 130, "symmetry": "Au", "allowed_in": "infrared", "gruneisen_parameter": 1.0, "slope_cm-1_per_GPa": 1.3, "kinetic_energy_and_motion": "Ba 70%, O 17%"}, {"frequency_cm-1": 135, "symmetry": "Bg", "allowed_in": "Raman", "gruneisen_parameter": 0.9, "slope_cm-1_per_GPa": 1.3, "kinetic_energy_and_motion": "O 74%, Ba 26%; turns IrO₆ groups"}, {"frequency_cm-1": 149, "symmetry": "Bu", "allowed_in": "infrared", "gruneisen_parameter": 2.1, "slope_cm-1_per_GPa": 3.2, "kinetic_energy_and_motion": "Ba 67%, Ir 19%"}, {"frequency_cm-1": 188, "symmetry": "Ag", "allowed_in": "Raman", "gruneisen_parameter": 2.37, "slope_cm-1_per_GPa": 4.6, "kinetic_energy_and_motion": "O 100%; turns IrO₆ groups"}, {"frequency_cm-1": 225, "symmetry": "Au", "allowed_in": "infrared", "gruneisen_parameter": 0.15, "slope_cm-1_per_GPa": 0.3, "kinetic_energy_and_motion": "O 96%; bends IrO₆ groups"}, {"frequency_cm-1": 265, "symmetry": "Au", "allowed_in": "infrared", "gruneisen_parameter": 0.59, "slope_cm-1_per_GPa": 1.6, "kinetic_energy_and_motion": "O 98%; bends IrO₆ groups"}, {"frequency_cm-1": 287, "symmetry": "Bu", "allowed_in": "infrared", "gruneisen_parameter": 1.16, "slope_cm-1_per_GPa": 3.4, "kinetic_energy_and_motion": "O 97%; bends IrO₆ groups"}, {"frequency_cm-1": 318, "symmetry": "Au", "allowed_in": "infrared", "gruneisen_parameter": 0.17, "slope_cm-1_per_GPa": 0.6, "kinetic_energy_and_motion": "O 68%, Ir 31%; bends IrO₆ groups"}, {"frequency_cm-1": 327, "symmetry": "Bu", "allowed_in": "infrared", "gruneisen_parameter": 0.47, "slope_cm-1_per_GPa": 1.6, "kinetic_energy_and_motion": "O 69%, Ir 30%; bends IrO₆ groups"}, {"frequency_cm-1": 347, "symmetry": "Bu", "allowed_in": "infrared", "gruneisen_parameter": 0.38, "slope_cm-1_per_GPa": 1.3, "kinetic_energy_and_motion": "O 77%, Ir 22%; bends IrO₆ groups"}, {"frequency_cm-1": 353, "symmetry": "Bg", "allowed_in": "Raman", "gruneisen_parameter": 0.31, "slope_cm-1_per_GPa": 1.1, "kinetic_energy_and_motion": "O 100%; bends IrO₆ groups"}, {"frequency_cm-1": 358, "symmetry": "Ag", "allowed_in": "Raman", "gruneisen_parameter": 0.42, "slope_cm-1_per_GPa": 1.6, "kinetic_energy_and_motion": "O 100%; bends IrO₆ groups"}, {"frequency_cm-1": 374, "symmetry": "Ag", "allowed_in": "Raman", "gruneisen_parameter": 0.63, "slope_cm-1_per_GPa": 2.4, "kinetic_energy_and_motion": "O 100%; bends IrO₆ groups"}, {"frequency_cm-1": 527, "symmetry": "Bu", "allowed_in": "infrared", "gruneisen_parameter": 1.32, "slope_cm-1_per_GPa": 7.1, "kinetic_energy_and_motion": "O 92%; stretches Ir–O antisymmetrically"}, {"frequency_cm-1": 536, "symmetry": "Ag", "allowed_in": "Raman", "gruneisen_parameter": 1.57, "slope_cm-1_per_GPa": 8.6, "kinetic_energy_and_motion": "O 100%; stretches Ir–O antisymmetrically"}, {"frequency_cm-1": 539, "symmetry": "Bg", "allowed_in": "Raman", "gruneisen_parameter": 1.62, "slope_cm-1_per_GPa": 8.9, "kinetic_energy_and_motion": "O 100%; stretches Ir–O antisymmetrically"}, {"frequency_cm-1": 540, "symmetry": "Au", "allowed_in": "infrared", "gruneisen_parameter": 1.33, "slope_cm-1_per_GPa": 7.4, "kinetic_energy_and_motion": "O 92%; stretches Ir–O antisymmetrically"}, {"frequency_cm-1": 555, "symmetry": "Bu", "allowed_in": "infrared", "gruneisen_parameter": 1.34, "slope_cm-1_per_GPa": 7.6, "kinetic_energy_and_motion": "O 93%; stretches Ir–O antisymmetrically"}, {"frequency_cm-1": 724, "symmetry": "Ag", "allowed_in": "Raman", "gruneisen_parameter": 0.93, "slope_cm-1_per_GPa": 6.9, "kinetic_energy_and_motion": "O 100%; stretches Ir–O symmetrically"}], "bulk_modulus_GPa": 98, "percent_change_of_axes_for_1_percent_of_volume": {"a": 0.3, "b": 0.38, "c": 0.24}}, "ground_state": {"method": "r²SCAN", "program": "dft", "energy_above_hull_meV_per_atom": 0, "magnetic_order": "antiferromagnetic"}, "notes_on_the_results": {"notes": ["Its harmonic spectrum, by frozen waves, has a mode of 20i cm⁻¹ at the zone-boundary point q = (1, 0, 0), so the crystal may distort at 0 K, and all of this is for the undistorted structure.", "The remaining notes are on the crystal's structure and ground state.", "Without a U, the gap in r²SCAN of a compound with moments on an open d shell can be several times too narrow."]}, "run_times": {"this_property": ["r²SCAN relaxation in a fixed cell, 9 runs (20 atoms, 108 k-points, spin-polarised): from 22 s (2 steps) to 33 s (4 steps) on 16 vCPUs (AMD EPYC), summing to 4.1 min.", "r²SCAN finite-difference Γ-point phonons with their ground state, 3 runs (20 atoms, 72 k-points, spin-polarised): 4.1 to 9.1 min each on 16 vCPUs (AMD EPYC), summing to 17 min.", "Together these used 5.7 vCPU-hours."]}}